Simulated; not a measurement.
{"formula": "NiPt2S4", "space_group": "Fd-3m", "property": "electric field gradients and quadrupole couplings", "method": {"name": "r²SCAN", "program": "dft", "known_error": "In our tests on 74 crystals, 83 quadrupole couplings of various elements lay typically 10% from the measured ones, and within 25% four times in five, though small ones can be far off."}, "notes": ["The gradients are for atoms at rest. Vzz is the tensor's principal value of largest size. A coupling is the size of eQVzz/h, for the isotope's tabulated quadrupole moment Q (Stone, IAEA, INDC(NDS)-0833, 2021).", "Spin–orbit coupling is left out, which can move the gradients at and beside Pt. In our tests it moved some heavy elements' by next to nothing, and Bi's in Bi₂Se₃ by over half."], "caution": "The crystal's structure or ground state is in some doubt; see the notes after the results.", "values": {"sites": {"Ni": {"Vzz_1e21_V_per_m2": 0.0}, "Pt": {"Vzz_1e21_V_per_m2": null}, "S": {"Vzz_1e21_V_per_m2": -1.39, "asymmetry": 0.0, "Vzz_axis": "along ⟨111⟩ (towards a neighbouring Ni)", "isotope": "33S", "quadrupole_coupling_size_MHz": 2.33, "highest_NQR_line_MHz": 1.16}}}, "structure": {"origin_choice": 2, "cell": {"a": 9.801}, "sites": [["Ni", "8a", 0.125, 0.125, 0.125], ["Pt", "16d", 0.5, 0.5, 0.5], ["S", "32e", 0.2548, 0.2548, 0.2548]], "relaxed_in": "r²SCAN", "starting_structure": "a calculated one from the Alexandria database"}, "ground_state": {"method": "r²SCAN", "program": "dft", "energy_above_hull_meV_per_atom": 43, "magnetic_order": "none"}, "notes_on_the_results": {"notes": ["In 10²¹ V/m², Vzz comes out as −8.08 (asymmetry 0.00) at Pt. That isn't given as a value, since it's what is left of large parts that cancel, on which our codes have disagreed.", "Among the atoms of S, Vzz lies along 4 different directions.", "By Löwdin's projections, S's p orbital along the axis of Vzz holds 1.53 electrons, and the two across it 1.48 each on average. These counts move charge from anions to cations, so they compare only between sites with like neighbours, and to about 0.03 electron. In our tests an imbalance of under 0.2 electron followed the gradient poorly.", "The remaining notes are on the crystal's structure and ground state.", "In r²SCAN, a gap as narrow as this crystal's is often half the real one, or less."]}, "run_times": {"this_property": ["r²SCAN single point with electric field gradients (14 atoms, 6×6×6 k-mesh): 13 s on 4 vCPUs (AMD EPYC).", "r²SCAN single point (14 atoms, 6×6×6 k-mesh): 15 s on 4 vCPUs (AMD EPYC).", "Together these used 1.9 vCPU-minutes."]}}